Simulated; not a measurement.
{"formula": "Na3Bi2ScSe6", "space_group": "C2/m", "property": "refractive index and optical absorption", "method": {"name": "r²SCAN+rVV10 by independent particles, moved to HSE06's gap, without excitons, local fields, phonons or spin–orbit coupling", "program": "dft", "known_error": "In our tests on 54 crystals with direct gaps over 1.2 eV, it missed the refractive index measured below the gap by 3% on average, while Abbe numbers were about a quarter too high, and absorption near the edge was often only half the measured."}, "notes": ["If p, d or f levels of Bi form a band edge, spin–orbit coupling mixes them, which can brighten a weak or forbidden transition, though not one that parity forbids, and can shrink the spread between polarisations.", "The onsets share the error of HSE06's gap. In our tests on 56 compounds of Tl, Pb or Bi, HSE06 without spin–orbit coupling missed the measured gap by 0.5 eV on average, and was usually too wide.", "Coordinates of k are in the reciprocal axes of the conventional cell.", "The remaining notes are on the crystal's structure and ground state.", "Without spin–orbit coupling, the gap in r²SCAN+rVV10 of a compound of Pb, Bi or Po can be far wider than the real one, as it is in PbTe and Bi₂Te₃.", "With spin–orbit coupling a gap in r²SCAN+rVV10 is usually too narrow, so it needn't be nearer the real one than the gap without."], "caution": "Some of these results are doubtful; see the notes after them.", "structure": {"cell": {"a": 7.114, "b": 12.331, "c": 7.287, "beta": 109.09}, "sites": [["Na", "2a", 0, 0, 0], ["Na", "4g", 0, 0.3252, 0], ["Bi", "4h", 0, 0.1654, 0.5], ["Sc", "2d", 0, 0.5, 0.5], ["Se", "4i", 0.2646, 0, 0.7342], ["Se", "8j", 0.2349, 0.3429, 0.733]], "relaxed_in": "r²SCAN+rVV10", "starting_structure": "a calculated one from the Alexandria database"}, "values": {"refractive_index_at_long_wavelengths": 2.95, "electronic_permittivity": 8.7, "refractive_index_at_589_nm": 3.42, "refractive_index_at_589_nm_by_polarisation": {"perpendicular to the ab plane": 3.0, "along a": 3.6, "along b": 3.61}, "birefringence_at_long_wavelengths": 0.336, "birefringence_at_589_nm": 0.61, "abbe_number": null, "onset_of_direct_absorption_at_1_per_μm_eV": 2.66, "onset_above_band_gap_eV": 0.47, "onset_of_direct_absorption_at_10_per_μm_eV": 2.73, "direct_absorption_at_589_nm_per_μm": 0, "efficiency_of_an_ideal_solar_cell_0.5_μm_thick_by_direct_absorption_percent": 8.0}, "ground_state": {"method": "r²SCAN+rVV10", "program": "dft", "energy_above_hull_meV_per_atom": 9, "magnetic_order": "none"}, "notes_on_the_results": {"notes": ["Every transition is moved up by 0.28 eV, which makes the least direct gap 2.49 eV, as in HSE06. The band gap in HSE06 is 2.19 eV, and without phonons nothing is absorbed between the two.", "The transition across r²SCAN+rVV10's least direct gap, at a point near k = (0.06, 0, 0.18), is weak: its Kane energy 2|p|²/m is 0.11 eV, as a mean over polarisations. The first transition at that point whose mean Kane energy is 1 eV or more lies 0.62 eV higher.", "Some polarisation reaches 1 per μm at 2.65 eV, and at 2.77 eV all of them do, a spread of 0.12 eV. The first polarisation lies at 4° from a and the last perpendicular to the ab plane, 86° apart.", "Up to 9 eV, the mean ε₂, smoothed by 0.1 eV, has peaks of 11 at 3.0 eV and 17 at 4.0 eV.", "The mean index rises by 0.6566 from 656 to 486 nm, for an Abbe number of 3.7, which doesn't count, since the crystal absorbs at or near those wavelengths.", "Sunlight (AM1.5G) offers 10.8 mA/cm² above the band gap of 2.19 eV, of which a film 500 nm thick on a mirror, with no reflection at its front, absorbs 4.7 by direct transitions. With only the radiative loss of a perfect absorber with that gap, a film's efficiency would be 8.0%. With so indirect a gap a real film also absorbs with a phonon's help, as silicon does, and could be far more efficient.", "Spin–orbit coupling, which is left out, narrows the least direct gap by 0.58 eV, and may move the onsets by as much. The absorption at 589 nm could then be much stronger. A solar cell's efficiency could be far from this one."]}, "run_times": {"this_property": ["HSE06 single point with band energies (12 atoms, 36 k-points, bands at 6 k-points): 34 s on 16 vCPUs (Intel Xeon).", "r²SCAN+rVV10 single point with independent-particle optics (12 atoms, 4×4×4 k-mesh, 143 bands, k·p interpolation between the k-points): 2.1 min on 4 vCPUs (Intel Xeon).", "r²SCAN+rVV10 single point with independent-particle optics (12 atoms, 4×4×4 k-mesh, 1 k-point for the optics, 27 empty bands): 56 s on 4 vCPUs (Intel Xeon).", "Together these used 21 vCPU-minutes."]}}